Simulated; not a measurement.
{"formula": "CsSb(PO4)2", "space_group": "P-3", "property": "dielectric response", "method": {"name": "r²SCAN perturbation theory, at 0 K", "program": "dft", "known_error": "In our tests against measurements, in r²SCAN, electronic permittivities of main-group and closed-shell compounds were typically 4% too high (65 crystals), and static ones under 20 were 4% off (85, mostly measured at room temperature)."}, "notes": ["The indices and the reflectance, at normal incidence, hold well below the gap and above the vibrations, and the polarisability is by Clausius and Mossotti's relation. A single permittivity is a mean over directions, and the single index and the reflectance follow from the mean electronic permittivity. The principal indices are listed lowest first, and the birefringence is their spread.", "Tensors have x along a and y in the plane of a and b, and a Born tensor is that of the atom at its site's listed position, with a row for each direction of the field. An element's sites are numbered in the structure's order.", "The listed frequencies are harmonic, at Γ and transverse, with each degenerate set given once. Stability away from Γ wasn't calculated.", "The values leave out spin–orbit coupling.", "The remaining notes are on the crystal's structure and ground state.", "The gap in r²SCAN is typically 20 to 30% too narrow, by our tests."], "structure": {"cell": {"a": 4.851, "c": 9.269}, "sites": [["Cs", "1a", 0, 0, 0], ["Sb", "1b", 0, 0, 0.5], ["P", "2d", "1/3", "2/3", 0.3123], ["O", "2d", "1/3", "2/3", 0.1528], ["O", "6g", 0.0551, 0.3498, 0.3745]], "relaxed_in": "r²SCAN", "starting_structure": "a measured one from the Crystallography Open Database"}, "values": {"static_permittivity": 6.42, "electronic_permittivity": 2.62, "ionic_permittivity": 3.8, "refractive_index": 1.62, "principal_refractive_indices": [1.618, 1.619, 1.619], "birefringence": 0.001, "reflectance_below_the_gap": 0.056, "electronic_polarisability_Å3_per_formula_unit": 15.8, "static_permittivity_tensor": [[6.66, 0, 0], [0, 6.66, 0], [0, 0, 5.95]], "electronic_permittivity_tensor": [[2.62, 0, 0], [0, 2.62, 0], [0, 0, 2.62]], "born_charges_e": [{"site": "Cs", "mean": 1.35, "tensor": [[1.3, 0.01, 0], [-0.01, 1.3, 0], [0, 0, 1.47]]}, {"site": "Sb", "mean": 4.72, "tensor": [[5.2, 0.68, 0], [-0.68, 5.2, 0], [0, 0, 3.76]]}, {"site": "P", "mean": 3.63, "tensor": [[3.76, -0.72, 0], [0.72, 3.76, 0], [0, 0, 3.37]]}, {"site": "O1", "mean": -1.48, "tensor": [[-1.19, 0.07, 0], [-0.07, -1.19, 0], [0, 0, -2.07]]}, {"site": "O2", "mean": -1.73, "tensor": [[-1.19, -0.14, 0.06], [-0.35, -2.69, 0.83], [0.11, 0.72, -1.31]]}], "infrared_active_frequencies_cm-1": [57, 65, 157, 261, 280, 414, 435, 500, 622, 963, 1010, 1218], "permittivity_that_each_adds": [0.77, 0.8, 0.26, 0.1, 0.98, 0.14, 0.02, 0.07, 0.13, 0.42, 0.04, 0.08], "other_optical_frequencies_cm-1": [130, 231, 238, 373, 432, 510, 617, 916, 1020, 1279], "highest_polar_longitudinal_frequency_cm-1": 1281}, "ground_state": {"method": "r²SCAN", "program": "dft", "energy_above_hull_meV_per_atom": 0, "magnetic_order": "none"}, "notes_on_the_results": {"notes": ["Of the 3.80 that the ions add to the mean permittivity, 0.98 comes from the vibration at 280 cm⁻¹ (kinetic energy 53% O and 41% Sb), 0.80 from that at 65 cm⁻¹ (70% Cs and 15% O) and 0.77 from that at 57 cm⁻¹ (68% Cs, 13% O and 13% Sb). The polar vibrations' mean frequency, weighted by what each adds and taken over inverse squares, is 92 cm⁻¹.", "The lowest optical vibration's kinetic energy is 68% Cs, 13% O and 13% Sb, and the highest one's 57% O and 43% P.", "The structure's symmetry forbids piezoelectricity."]}, "run_times": {"this_property": ["r²SCAN DFPT Γ-point phonons, permittivity and Born charges with their ground state (12 atoms, 75 k-points, further k-points of its own for the field's response): 21 s on 16 vCPUs (AMD EPYC)."]}}